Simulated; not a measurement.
{"formula": "Cs3AgSn2Cl9", "space_group": "P-3m1", "property": "Bader charges", "method": {"name": "r²SCAN+rVV10, with Bader's analysis of the density", "program": "our DFT code", "known_error": "In our tests on over 100 crystals, our DFT code's and VASP's mean charges of an element differed by 0.01 e in the median, and by about 0.3 e at most, in perchlorates, where our DFT code's match a calculation with all the electrons."}, "notes": ["A Bader charge is not an oxidation state: in a salt it's usually smaller, and in an alloy it also counts how the atoms share the space.", "Our own script averages the atoms' charges, and gives any maximum of the density on a bond between two like atoms of a non-metal or metalloid to those atoms.", "Electrons between the atoms, as in an electride, count as an atom's unless the density has a maximum there.", "The values leave out spin–orbit coupling."], "caution": "The crystal's structure or ground state is in some doubt; see the notes after the results.", "structure": {"cell": {"a": 7.548, "c": 9.259}, "sites": [["Cs", "1a", 0, 0, 0], ["Cs", "2d", "1/3", "2/3", 0.3381], ["Ag", "1b", 0, 0, 0.5], ["Sn", "2d", "1/3", "2/3", 0.8229], ["Cl", "3e", 0.5, 0, 0], ["Cl", "6i", 0.1673, 0.8327, 0.6635]], "relaxed_in": "r²SCAN+rVV10", "starting_structure": "a calculated one from the Alexandria database"}, "values": {"mean_charges_e": {"Cs": 0.89, "Ag": 0.67, "Sn": 1.48, "Cl": -0.7}, "mean_basin_volumes_Å3": {"Cs": 38.9, "Ag": 17.9, "Sn": 18.3, "Cl": 31.7}}, "ground_state": {"method": "r²SCAN+rVV10", "program": "our DFT code", "energy_above_hull_meV_per_atom": 54, "magnetic_order": "none"}, "notes_on_the_results": {"notes": ["The remaining notes are on the crystal's structure and ground state.", "The ground state's Fermi level lies about 0.4 eV below a gap of about 1.8 eV, with 1 hole between them for every 15 atoms.", "In our runs, under 1% of the halogen-rich crystals that began from a measured structure were metals without moments. So the real crystal may distort, split its valences or take moments, and have a gap, though HSE06 seldom opened one in such a metal's own structure."]}, "run_times": {"this_property": ["Our DFT code, r²SCAN+rVV10 single point with Bader charges (15 atoms, 243 k-points): 18 s on 16 vCPUs (Intel Xeon)."]}}